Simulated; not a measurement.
{"formula": "WMoRuRh", "space_group": "Pmmm", "property": "Mössbauer parameters", "of": {"nucleus": "99Ru"}, "method": {"name": "r²SCAN", "program": "dft", "known_error": "In our tests its isomer shifts missed 11 measured ones by 0.06 mm/s on average, of a range of 1.9."}, "notes": ["The parameters are for atoms at rest. Velocities are for the γ ray of 89.4 keV. The coupling is eQVzz, for the excited level's tabulated quadrupole moment Q of +231 mb (Stone, IAEA, INDC(NDS)-0833, 2021).", "The isomer shift is against Ru metal, from the density at the nucleus by a straight line that is fitted to the measured shifts of 11 sites. Four of those are complex ions, which we calculated in salts of our own choice. We haven't compared this nucleus's calculated couplings with measured ones.", "Spin–orbit coupling is left out, which can move the gradients at and beside W. In our tests it moved some heavy elements' by next to nothing, and Bi's in Bi₂Se₃ by over half."], "caution": "Some of these results are doubtful; see the notes after them.", "values": {"sites": {"Ru": {"isomer_shift_mm_per_s": 0.03, "quadrupole_coupling_mm_per_s": 0.09, "Vzz_1e21_V_per_m2": 1.11, "asymmetry": 0.7, "Vzz_axis": "along a"}}}, "structure": {"cell": {"a": 3.827, "b": 3.903, "c": 3.909}, "sites": [["W", "1a", 0, 0, 0], ["Mo", "1g", 0, 0.5, 0.5], ["Ru", "1d", 0.5, 0, 0.5], ["Rh", "1f", 0.5, 0.5, 0]], "relaxed_in": "r²SCAN", "starting_structure": "a calculated one from the Alexandria database"}, "ground_state": {"method": "r²SCAN", "program": "dft", "energy_above_hull_meV_per_atom": 82, "magnetic_order": "none"}, "notes_on_the_results": {"notes": ["At Ru, a coarser mesh of k-points changes the quadrupole coupling by 0.01 mm/s.", "By Löwdin's projections, Ru's d orbitals hold 7.27 electrons, and dxy + dx²−y² − (dxz + dyz)/2 − dz² is +0.02, with z along the axis of Vzz. These counts move charge from anions to cations, so they compare only between sites with like neighbours, and to about 0.03 electron. A positive imbalance makes Vzz more positive, but uneven p orbitals, which aren't counted, often outweigh it."]}, "run_times": {"this_property": ["r²SCAN single point with electric field gradients, 2 runs (4 atoms): 13 s (6,720 k-points) and 24 s (16,800 k-points) on 16 vCPUs (AMD EPYC).", "r²SCAN single point (4 atoms, 3,456 k-points): 42 s on 4 vCPUs (AMD EPYC).", "Together these used 13 vCPU-minutes."]}}